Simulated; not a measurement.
{"formula": "Ho3ReO7", "space_group": "C222_1", "property": "electric field gradients and quadrupole couplings", "method": {"name": "r²SCAN", "program": "our DFT code", "known_error": "In our tests on 74 crystals, none a known magnet or with a U, 83 quadrupole couplings lay typically 10% from the measured ones, but small ones can be far off, and in four salts with nearly degenerate d orbitals Fe's Mössbauer splittings were mostly 1.6 to 3 times too large."}, "notes": ["The gradients are for atoms at rest. Vzz is the tensor's principal value of largest size. A coupling is the size of eQVzz/h, for the isotope's tabulated quadrupole moment Q (Stone, IAEA, INDC(NDS)-0833, 2021). A site's number counts its element's sites in the structure's order. The gradients are calculated with harder PAW data than usual, which can change the gradients at elements other than Re by about a tenth.", "Spin–orbit coupling is left out, which can move the gradients at and beside Re. In our tests it moved some heavy elements' by next to nothing, and Bi's in Bi₂Se₃ by over half.", "The gradients are those of the magnetic state, whose order, uneven filling of the orbitals or slight distortion can give a site a gradient or an asymmetry that the structure's symmetry forbids. Where it makes a site's atoms differ, the largest is given. An NQR line leaves out the hyperfine field of that order, which would split it.", "Any hyperfine field from the 4f moments of Ho is left out.", "The remaining notes are on the crystal's structure and ground state.", "Ho is calculated as trivalent, with its 4f electrons held in the core, so their moment and levels are left out. Its PAW file is pslibrary's, regenerated with an added f projector that was set by agreement with VASP.", "r²SCAN can choose the wrong magnetic order, or give one to a crystal that really has none."], "caution": "Some of these results are doubtful; see the notes after them.", "values": {"sites": {"Ho1": {"Vzz_1e21_V_per_m2": null}, "Ho2": {"Vzz_1e21_V_per_m2": null}, "Re": {"Vzz_1e21_V_per_m2": -15.1, "asymmetry": 0.91, "Vzz_axis": "towards a neighbouring O", "isotope": "187Re", "quadrupole_coupling_size_MHz": 707, "highest_NQR_line_MHz": 190}, "O1": {"Vzz_1e21_V_per_m2": 1.19, "asymmetry": 0.05, "isotope": "17O", "quadrupole_coupling_size_MHz": 0.735, "highest_NQR_line_MHz": 0.22}, "O2": {"Vzz_1e21_V_per_m2": 5.14, "asymmetry": 0.72, "isotope": "17O", "quadrupole_coupling_size_MHz": 3.18, "highest_NQR_line_MHz": 0.882}, "O3": {"Vzz_1e21_V_per_m2": 2.48, "asymmetry": 0.75, "isotope": "17O", "quadrupole_coupling_size_MHz": 1.53, "highest_NQR_line_MHz": 0.423}, "O4": {"Vzz_1e21_V_per_m2": -4.23, "asymmetry": 0.55, "isotope": "17O", "quadrupole_coupling_size_MHz": 2.62, "highest_NQR_line_MHz": 0.746}, "O5": {"Vzz_1e21_V_per_m2": 3.12, "asymmetry": 0.99, "isotope": "17O", "quadrupole_coupling_size_MHz": 1.93, "highest_NQR_line_MHz": 0.511}}}, "structure": {"cell": {"a": 7.448, "b": 10.408, "c": 7.343}, "sites": [["Ho", "4a", 0.04, 0, 0], ["Ho", "8c", 0.2315, 0.2679, 0.7575], ["Re", "4a", 0.5023, 0, 0], ["O", "4b", 0, 0.1303, 0.25], ["O", "4b", 0, 0.5754, 0.25], ["O", "4b", 0, 0.8634, 0.25], ["O", "8c", 0.1749, 0.3698, 0.0392], ["O", "8c", 0.2041, 0.3777, 0.4761]], "relaxed_in": "r²SCAN", "starting_structure": "a calculated one from the Materials Project"}, "ground_state": {"method": "r²SCAN", "program": "our DFT code", "energy_above_hull_meV_per_atom": 27, "magnetic_order_without_4f_moments": "antiferromagnetic"}, "notes_on_the_results": {"notes": ["In 10²¹ V/m², Vzz comes out as +25.4 (asymmetry 0.58) at Ho1 and −13.7 (asymmetry 0.54) at Ho2. That isn't given as a value, since the 4f electrons are frozen as a round shell, which leaves out their own gradient.", "By Löwdin's projections, Re's d orbitals hold 4.76 electrons, and dxy + dx²−y² − (dxz + dyz)/2 − dz² is −0.35, with z along the axis of Vzz. These counts move charge from anions to cations, so they compare only between sites with like neighbours, and to about 0.03 electron. A positive imbalance makes Vzz more positive, but uneven p orbitals, which aren't counted, often outweigh it.", "Where the asymmetry is near 1, Vzz's sign and axis say little.", "The remaining notes are on the crystal's structure and ground state.", "Without a U, the gap in r²SCAN of a compound with moments on an open d shell can be several times too narrow.", "The ground state leaves out spin–orbit coupling, which is strong on Re, and can change or remove the moments, and with them the order and any gap."]}, "run_times": {"this_property": ["Our DFT code, r²SCAN single point with electric field gradients (22 atoms, 128 k-points, spin-polarised, 800 eV cutoff): 98 s on 16 vCPUs (AMD EPYC).", "Our DFT code, r²SCAN single point (22 atoms, 128 k-points, spin-polarised): 50 s on 16 vCPUs (AMD EPYC).", "Together these used 39 vCPU-minutes."]}}